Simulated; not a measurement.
{"formula": "TlAgHgTe2", "space_group": "C2/m", "property": "orbital make-up of the electronic states", "method": {"name": "r²SCAN+rVV10, with Löwdin's projections of the states", "program": "our DFT code", "known_error": "In our tests on 61 crystals, our DFT code and VASP agreed within 0.05 eV on a centre and 1 point on a share nine times in ten, but another choice of orbitals often changes a share by 10 to 60% of itself, and typically moves a centre by 0.1 eV, or by 0.3 for an early metal's d and 0.7 for a metal's p."}, "notes": ["Our DFT code projects the states on free atoms' orbitals, made orthogonal by Löwdin's method, and our own script averages over energy, so counts and shares are approximate.", "A shell's centre is the mean energy of the middle 80% of its filled states, over all its element's atoms, and its marks are the means around their 10% and 90% points. Its count includes its share of the bonds, so a formally empty shell has one too.", "The shares of the highest filled and the lowest empty state are means over any states that are degenerate with them. Those within 0.3 eV can differ, since a flatter band nearby can outweigh that state.", "The rest of the states lies in shells that aren't named, such as most elements' outer s, or in no orbital, as between the atoms. Most metals' empty p shells aren't projected on, so their neighbours' counts and shares take in part of that weight.", "These states are calculated without spin–orbit coupling, which would split Hg 5d, Te 5p and Tl 6p.", "The remaining notes are on the crystal's structure and ground state.", "r²SCAN+rVV10 puts Cu's and Ag's filled d levels too high, so such a compound's gap is typically 0.6 to 1.1 eV too narrow, and can close.", "With spin–orbit coupling a gap in r²SCAN+rVV10 is usually too narrow, so it needn't be nearer the real one than the gap without."], "values": {"filled_shells": {"Tl 6s": {"electrons_per_atom": 1.9, "centre_eV": -5.17, "lower_mark_eV": -7.0, "upper_mark_eV": -1.5}, "Tl 6p": {"electrons_per_atom": 1.2, "centre_eV": null, "lower_mark_eV": null, "upper_mark_eV": -1.3}, "Ag 4d": {"electrons_per_atom": 9.9, "centre_eV": -4.08, "lower_mark_eV": -4.8, "upper_mark_eV": -2.8}, "Hg 5d": {"electrons_per_atom": 9.9, "centre_eV": -7.22, "lower_mark_eV": -7.5, "upper_mark_eV": -6.6}, "Te 5s": {"electrons_per_atom": 1.8, "centre_eV": -11.19, "lower_mark_eV": -11.9, "upper_mark_eV": -7.0}, "Te 5p": {"electrons_per_atom": 4.6, "centre_eV": -2.41, "lower_mark_eV": -5.7, "upper_mark_eV": -0.7}}, "shares_within_0.3_eV_of_the_valence_band_top_percent": {"Te 5p": 76, "Ag 4d": 13, "Tl 6s": 3, "Tl 6p": 3, "Hg 5d": 2, "the rest": 3}, "shares_within_0.3_eV_of_the_conduction_band_bottom_percent": {"Te 5p": 28, "Tl 6p": 24, "Te 5s": 12, "Ag 4d": 2, "Tl 6s": 1, "Hg 5d": 1, "the rest": 32}, "shares_of_the_highest_filled_state_percent": {"Te 5p": 79, "Ag 4d": 14, "Tl 6p": 3, "Hg 5d": 3, "the rest": 2}, "shares_of_the_lowest_empty_state_percent": {"Tl 6p": 29, "Te 5p": 19, "Te 5s": 16, "Ag 4d": 1, "Hg 5d": 1, "Tl 6s": 1, "the rest": 33}}, "structure": {"cell": {"a": 17.646, "b": 4.638, "c": 7.65, "beta": 101.2}, "sites": [["Tl", "4i", 0.2635, 0, 0.1888], ["Ag", "4i", 0.1357, 0, 0.5347], ["Hg", "4i", 0.5013, 0, 0.2271], ["Te", "4i", 0.0878, 0, 0.8532], ["Te", "4i", 0.3418, 0, 0.6487]], "relaxed_in": "r²SCAN+rVV10", "starting_structure": "a calculated one from the Alexandria database"}, "ground_state": {"method": "r²SCAN+rVV10", "program": "our DFT code", "energy_above_hull_meV_per_atom": 41, "magnetic_order": "none"}, "notes_on_the_results": {"notes": ["Part of Tl 6p lies far down, among the s bands, which pull its lower mark down to −11.4 eV, and can pull its centre too, which comes out at −4.19 eV, so neither is given as a value.", "Energies are from the valence-band top, and states are counted down to −12 eV, or −17 for Tl 6s, Tl 6p, Hg 5d, Te 5s and Te 5p. A shell may have gaps between its marks, so its centre is a mean and needn't be a level. Weight in a distant band can pull a mark far out, and the centre too."]}, "run_times": {"this_property": ["Our DFT code, r²SCAN+rVV10 single point with density of states (10 atoms, 196 k-points, 1,352-point k-mesh for the density of states): 1.8 min on 16 vCPUs (Intel Xeon)."]}}